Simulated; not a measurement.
{"formula": "YBi2O4I", "space_group": "P4/mmm", "property": "lattice thermal conductivity", "of": {"temperature_K": 600}, "method": {"name": "the phonons' Boltzmann equation with three-phonon, four-phonon and isotope scattering, and wave-like tunnelling between branches, on forces from r²SCAN", "program": "The DFT code, phono3py 4.13 and FourPhonon 1.3, with our own scripts for the force constants", "known_error": "In our test of r²SCAN near 300 K on 7 crystals with such strongly damped phonons, it was typically a factor of 1.4 from the measured value, and mostly too low."}, "notes": ["The conductivity is a mean over directions, for the perfect lattice as it is at 0 K, whether or not that survives to this temperature.", "The force constants were fitted to the forces in 90 randomly displaced supercells, with Born charges found by perturbation theory with r²SCAN.", "The strongest bonds set the cubic forces' share, which says little of a loosely held atom.", "The carriers' medians are weighted by the heat that each mode carries, and that of the free path needn't be the product of the other two. These medians follow whichever modes still carry the heat, so more scattering can raise them.", "The carriers' speed along a direction is only its part that way, and the figures that name no direction are of the mean.", "Branches are counted from the lowest at each wavevector.", "The phonons' mesh has 1,125 wavevectors, and a listed mode's share of the heat is that of all its equivalent wavevectors together. The modes nearest Γ also stand for the longer waves that the mesh misses, so their shares, and those of the lowest frequencies, depend on the mesh. The four-phonon rates are sampled at random, so the lifetime and share of a mode that is scattered mostly that way can be far off.", "Tunnelling between branches is in the conductivity, and is left out of the shares of the heat and of the medians.", "Wavevectors q are in the reciprocal axes of the conventional cell.", "The vibrations are calculated without spin–orbit coupling, which can shift them with such heavy atoms.", "The remaining notes are on the crystal's structure and ground state.", "The gap in r²SCAN is typically 20 to 30% too narrow, by our tests.", "With spin–orbit coupling a gap in r²SCAN is usually too narrow, so it needn't be nearer the real one than the gap without."], "caution": "Some of these results are doubtful; see the notes after them.", "values": {"conductivity_W_per_m_K": 2.9, "conductivity_by_axis_W_per_m_K": {"a": 3.9, "b": 3.9, "c": 0.76}, "isotopically_pure_conductivity_W_per_m_K": 2.9, "conductivity_in_100_nm_grains_W_per_m_K": 2.5, "conductivity_by_axis_within_one_100_nm_grain_W_per_m_K": {"a": 3.4, "b": 3.4, "c": 0.59}, "frequency_below_which_heat_is_carried_in_100_nm_grains_cm-1": {"50%": 74, "90%": 315}, "percent_of_heat_by_the_lowest_three_branches_in_100_nm_grains": 45, "lattice_thermal_diffusivity_mm2_per_s": 1.3, "isochoric_heat_capacity_MJ_per_m3_K": 2.15, "heat_carriers": {"median_free_path_nm": 7.3, "median_speed_km_per_s": 2.0, "median_lifetime_ps": 4.3, "percent_of_heat_capacity_that_carries_half_the_heat": 4.7}, "heat_carriers_along_the_best_direction": {"median_speed_km_per_s": 1.7, "median_lifetime_ps": 4.1, "percent_of_heat_capacity_that_carries_half_the_heat": 3.4}, "heat_carriers_along_the_worst_direction": {"median_speed_km_per_s": 1.6, "median_lifetime_ps": 17, "percent_of_heat_capacity_that_carries_half_the_heat": 0.12}, "frequency_below_which_heat_is_carried_cm-1": {"50%": 70, "90%": 300}, "percent_of_heat_by_frequency_cm-1": {"0 to 50": 35, "50 to 100": 40, "100 to 150": 6, "150 to 200": 4, "200 to 250": 1, "250 to 300": 3, "300 to 350": 5, "350 to 400": 3, "over 400": 3}, "percent_of_heat_by_branch": {"1": 13, "2": 23, "3": 16, "4": 6, "5": 7, "6": 5, "7 to 24": 31}, "modes_that_carry_the_most_heat": [{"branch": 2, "at": "q = (1/15, 0, 0)", "equivalent_wavevectors": 4, "frequency_cm-1": 18, "speed_km_per_s": 3.0, "lifetime_ps": 62, "percent_of_heat": 3.6}, {"branch": 3, "at": "q = (1/15, 0, 0)", "equivalent_wavevectors": 4, "frequency_cm-1": 26, "speed_km_per_s": 4.5, "lifetime_ps": 23, "percent_of_heat": 3.0}, {"branch": 1, "at": "q = (1/15, 0, 1/5)", "equivalent_wavevectors": 8, "frequency_cm-1": 20, "speed_km_per_s": 2.1, "lifetime_ps": 40, "percent_of_heat": 2.4}, {"branch": 2, "at": "q = (1/15, 0, 1/5)", "equivalent_wavevectors": 8, "frequency_cm-1": 22, "speed_km_per_s": 2.6, "lifetime_ps": 17, "percent_of_heat": 1.5}, {"branch": 3, "at": "q = (1/15, 0, 1/5)", "equivalent_wavevectors": 8, "frequency_cm-1": 31, "speed_km_per_s": 3.5, "lifetime_ps": 8.2, "percent_of_heat": 1.3}, {"branch": 2, "at": "q = (1/15, 1/15, 0)", "equivalent_wavevectors": 4, "frequency_cm-1": 19, "speed_km_per_s": 2.3, "lifetime_ps": 42, "percent_of_heat": 1.3}, {"branch": 3, "at": "q = (1/15, 1/15, 1/5)", "equivalent_wavevectors": 8, "frequency_cm-1": 42, "speed_km_per_s": 3.9, "lifetime_ps": 7.6, "percent_of_heat": 1.3}, {"branch": 3, "at": "q = (1/15, 1/15, 0)", "equivalent_wavevectors": 4, "frequency_cm-1": 39, "speed_km_per_s": 4.2, "lifetime_ps": 12, "percent_of_heat": 1.2}], "heat_capacity_weighted_anharmonic_linewidth_percent_of_frequency": 7.0, "cubic_forces_at_classical_thermal_displacements_percent_of_harmonic": 22, "four_phonon_percent_of_heat_carrying_phonons_scattering": 19, "tunnelling_percent_of_conductivity": 11}, "structure": {"cell": {"a": 3.91, "c": 9.681}, "sites": [["Y", "1a", 0, 0, 0], ["Bi", "2h", 0.5, 0.5, 0.2545], ["O", "4i", 0, 0.5, 0.1418], ["I", "1b", 0, 0, 0.5]], "relaxed_in": "r²SCAN", "starting_structure": "a measured one from the Crystallography Open Database"}, "ground_state": {"method": "r²SCAN", "program": "dft", "energy_above_hull_meV_per_atom": 0, "magnetic_order": "none"}, "notes_on_the_results": {"notes": ["The conductivity would be 33% higher without four-phonon scattering, and 1% lower in the relaxation-time approximation.", "Our own correction for the longest sound waves, which phono3py's mesh samples poorly, gives 6% of the conductivity.", "The grains' walls are taken to scatter every phonon. The conductivity in grains includes 0.33 W/(m K) of tunnelling, which was calculated again with the walls' scattering added to the modes' widths. The values by axis within one grain include tunnelling.", "Tunnelling isn't calculated again for the mean values without four-phonon scattering and with one isotope of each element, but is held at 0.32 W/(m K).", "By the fitted force constants, the lowest optical mode at Γ is 57 cm⁻¹, moving the atoms mostly perpendicular to c, with 81% of its kinetic energy on I and 17% on Bi; and the lowest mode of the waves that double the cell, at Z, is 25 cm⁻¹, moving the atoms mostly perpendicular to c, with 76% of its kinetic energy on Bi and 14% on Y. Under 40 cm⁻¹ the fit can be off by tens of cm⁻¹, and can hide a weak instability. A mode can be low because its atoms are heavy, so these shares needn't show which atom is held most loosely.", "At 600 K its phonons are strongly damped. Heat then also shifts their frequencies, which is left out, and can change the value by a third or more.", "A separate calculation of its harmonic spectrum, by frozen waves, found no imaginary mode at its own wavevectors."]}, "run_times": {"this_property": ["Drawing of randomly displaced supercells: 2 s on 4 vCPUs (AMD EPYC).", "r²SCAN single point, 60 runs: from 11 s (24 atoms, 12 k-points) to 32 s (40 atoms, 2×2×2 k-mesh) on 4 vCPUs (AMD EPYC), summing to 26 min.", "r²SCAN single point, 34 runs: from 8 s (32 atoms, 18 k-points) to 24 s (40 atoms, 3×3×3 k-mesh) on 16 vCPUs (AMD EPYC), summing to 7.2 min.", "r²SCAN DFPT permittivity and Born charges with their ground state (8 atoms, 100 k-points, further k-points of its own for the field's response): 63 s on 4 vCPUs (AMD EPYC).", "phono3py and FourPhonon, phonon Boltzmann transport with three-phonon scattering and randomly sampled four-phonon processes, after a fit of force constants to given forces (8 atoms, 1,125 three-phonon q-points): 2.4 min on 16 vCPUs (Intel Xeon).", "Together these used 4.4 vCPU-hours."]}}